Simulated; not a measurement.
{"formula": "Ir3ZnIn2", "space_group": "P4/mmm", "property": "orbital make-up of the electronic states", "method": {"name": "r²SCAN, with Löwdin's projections of the states", "program": "our DFT code", "known_error": "In our tests on 61 crystals, our DFT code and VASP agreed within 0.05 eV on a centre and 1 point on a share nine times in ten, but another choice of orbitals often changes a share by 10 to 60% of itself, and typically moves a centre by 0.1 eV, or by 0.3 for an early metal's d and 0.7 for a metal's p."}, "notes": ["Our DFT code projects the states on free atoms' orbitals, made orthogonal by Löwdin's method, and our own script averages over energy, so counts and shares are approximate.", "A shell's centre is the mean energy of the middle 80% of its filled states, over all its element's atoms, and its marks are the means around their 10% and 90% points. Its count includes its share of the bonds, so a formally empty shell has one too.", "In our tests against measurement (in arXiv:1505.05245 and arXiv:2007.11150), r²SCAN put the d states of Zn and Cd 1.6 to 3.2 eV too high.", "Energies are from the Fermi level, and states are counted down to −12 eV, or −17 for Zn 3d, In 5s and In 5p. A shell may have gaps between its marks, so its centre is a mean and needn't be a level. Weight in a distant band can pull a mark far out, and the centre too.", "Densities of states are of both spins, and are converged to about 5%, except beside narrow peaks and in dips. Those at the Fermi level are averaged over about 0.1 eV, so beside a steep edge they take in its tail.", "The rest of the states lies in shells that aren't named, such as most elements' outer s, or in no orbital, as between the atoms. Most metals' empty p shells aren't projected on, so their neighbours' counts and shares take in part of that weight.", "These states are calculated without spin–orbit coupling, which would split In 5p and Ir 5d."], "values": {"filled_shells": {"Ir 5d": {"electrons_per_atom": 8.3, "centre_eV": -2.66, "lower_mark_eV": -5.2, "upper_mark_eV": -1.0}, "Zn 3d": {"electrons_per_atom": 10.0, "centre_eV": -7.14, "lower_mark_eV": -7.5, "upper_mark_eV": -6.0}, "In 5s": {"electrons_per_atom": 1.0, "centre_eV": -7.3, "lower_mark_eV": -10.0, "upper_mark_eV": -4.3}, "In 5p": {"electrons_per_atom": 2.2, "centre_eV": -4.72, "lower_mark_eV": -8.6, "upper_mark_eV": -1.6}}, "states_at_the_fermi_level_per_eV_per_atom": 0.2, "mean_states_per_eV_per_atom_in_ranges_from_the_fermi_level": {"−1.5 to 0 eV": 0.73, "−0.3 to 0 eV": 0.23, "0 to 0.3 eV": 0.19, "0 to 1.5 eV": 0.39}, "shares_at_the_fermi_level_percent": {"Ir 5d": 73, "In 5p": 12, "In 5s": 1, "Zn 3d": 1, "the rest": 13}, "states_at_the_fermi_level_per_eV_per_atom_of_its_element": {"Ir 5d": 0.29, "Zn 3d": 0.012, "In 5s": 0.006, "In 5p": 0.072}}, "structure": {"cell": {"a": 3.154, "c": 9.441}, "sites": [["Ir", "1a", 0, 0, 0], ["Ir", "2g", 0, 0, 0.3484], ["Zn", "1d", 0.5, 0.5, 0.5], ["In", "2h", 0.5, 0.5, 0.1767]], "relaxed_in": "r²SCAN", "starting_structure": "a guess, made by putting other elements into a known structure and scaling its cell"}, "ground_state": {"method": "r²SCAN", "program": "our DFT code", "energy_above_hull_meV_per_atom": 62, "magnetic_order": "none"}, "notes_on_the_results": {"notes": ["Within 1.5 eV of the Fermi level the density of states, per eV and atom and averaged over about 0.1 eV, is highest (1.40) at −1.35 eV. It stays above half of that from −2.98 to −0.78 eV, which reaches beyond those 1.5 eV. Within 1.5 eV of the Fermi level it is lowest (0.19) at +0.20 eV."]}, "run_times": {"this_property": ["Our DFT code, r²SCAN single point with density of states (6 atoms, 484 k-points, 3,087-point k-mesh for the density of states): 28 s on 4 vCPUs (AMD EPYC)."]}}